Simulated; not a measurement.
{"formula": "La3BiTe2", "space_group": "Immm", "property": "Bader charges", "method": {"name": "r²SCAN+rVV10, with Bader's analysis of the density", "program": "our DFT code", "known_error": "In our tests on over 100 crystals, our DFT code's and VASP's mean charges of an element differed by 0.01 e in the median, and by about 0.3 e at most, in perchlorates, where our DFT code's match a calculation with all the electrons."}, "notes": ["A Bader charge is not an oxidation state: in a salt it's usually smaller, and in an alloy it also counts how the atoms share the space.", "Our own script averages the atoms' charges, and gives any maximum of the density on a bond between two like atoms of a non-metal or metalloid to those atoms.", "Electrons between the atoms, as in an electride, count as an atom's unless the density has a maximum there.", "The values leave out spin–orbit coupling."], "values": {"mean_charges_e": {"La": 1.52, "Bi": -1.65, "Te": -1.45}, "mean_basin_volumes_Å3": {"La": 25.0, "Bi": 46.0, "Te": 43.4}}, "structure": {"cell": {"a": 4.622, "b": 6.52, "c": 13.786}, "sites": [["La", "2a", 0, 0, 0], ["La", "4i", 0, 0, 0.3337], ["Bi", "2d", 0.5, 0, 0.5], ["Te", "4j", 0.5, 0, 0.1667]], "relaxed_in": "r²SCAN+rVV10", "starting_structure": "a calculated one from the Alexandria database"}, "ground_state": {"method": "r²SCAN+rVV10", "program": "our DFT code", "energy_above_hull_meV_per_atom": 0, "magnetic_order": "none"}, "run_times": {"this_property": ["Our DFT code, r²SCAN+rVV10 single point with Bader charges (6 atoms, 480 k-points): 35 s on 4 vCPUs (AMD EPYC)."]}}